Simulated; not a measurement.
{"formula": "MgGa2SnAs4", "space_group": "I-42m", "property": "spin–orbit splittings at the band edges", "method": {"name": "r²SCAN with spin–orbit coupling", "program": "dft", "known_error": "In our tests on 11 semiconductors with no atom heavier than tellurium, r²SCAN's split-off energies were typically 5% under the measured ones (in Carrier and Wei, arXiv:cond-mat/0403409), while its gaps are usually too narrow, and its spin splittings have had only one test against measurement (Sakano et al., arXiv:1205.3005)."}, "notes": ["The bands, and so the gap, were made self-consistent with spin–orbit coupling, with no atom moved.", "The remaining notes are on the crystal's structure and ground state.", "With spin–orbit coupling a gap in r²SCAN+rVV10 is usually too narrow, so it needn't be nearer the real one than the gap without."], "caution": "The crystal's structure or ground state is in some doubt; see the notes after the results.", "values": {"r²SCAN_gap_without_the_coupling_eV": 0.85, "r²SCAN_gap_with_the_coupling_eV": 0.74, "valence_top_at": "Γ", "conduction_bottom_at": "Γ", "valence_split_off_energy_eV": 0.32, "valence_spin_splitting_meV": 0, "valence_spin_splitting_coefficient_α_eV_Å": "under 0.05", "conduction_spin_splitting_meV": 0, "conduction_spin_splitting_coefficient_α_eV_Å": 0.06}, "structure": {"cell": {"a": 5.821, "c": 11.728}, "sites": [["Mg", "2a", 0, 0, 0], ["Ga", "4d", 0, 0.5, 0.25], ["Sn", "2b", 0, 0, 0.5], ["As", "8i", 0.2471, 0.2471, 0.1334]], "relaxed_in": "r²SCAN+rVV10", "starting_structure": "a calculated one from the Alexandria database"}, "ground_state": {"method": "r²SCAN+rVV10", "program": "dft", "energy_above_hull_meV_per_atom": 24, "magnetic_order": "none"}, "notes_on_the_results": {"notes": ["Without the coupling, the valence edge at Γ has three levels within 51 meV. With it, the second pair of levels there lies 33 meV lower than the first, and the third 335 meV lower. That fits one threefold level which the crystal field has split, with a split-off energy of 315 meV, though the levels' orbitals weren't examined.", "Without the coupling, the conduction edge isn't a threefold level that lies clear of the other bands, so it gets no split-off energy.", "Spins at the valence edge: the band's two branches lie within 1 meV of each other. Near Γ they have no splitting that is linear in k, or one with a coefficient under 0.05 eV Å.", "Spins at the conduction edge: the band's two branches lie within 1 meV of each other. Near Γ they part by 2αk, with a linear coefficient α of 0.06 eV Å across [0 0 1] and next to nothing along it. The spins turn the opposite way to k as k goes round the point, in Dresselhaus's pattern. Their component along any one axis makes up at most 50% of their squared length, with each direction of k weighted by its splitting squared.", "The remaining notes are on the crystal's structure and ground state.", "At its size, the gap in r²SCAN+rVV10 is typically 20 to 40% too narrow, by our tests, and can be under half the real one."]}, "run_times": {"this_property": ["r²SCAN single point, 2 runs (8 atoms): 4 s (75 k-points) and 7 s (200 k-points) on 4 vCPUs (AMD EPYC).", "r²SCAN single point with band energies, 2 runs (8 atoms, 147 k-points): 6 s (bands at 3 k-points) and 15 s (bands at 70 k-points) on 4 vCPUs (AMD EPYC).", "r²SCAN+SOC single point with band energies (8 atoms, 75 k-points, with a search for the band edges): 39 s on 16 vCPUs (AMD EPYC).", "Together these used 13 vCPU-minutes."]}}